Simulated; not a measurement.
{"formula": "Gd4GaSbS9", "space_group": "Aea2", "property": "Mössbauer parameters", "of": {"nucleus": "155Gd"}, "method": {"name": "r²SCAN", "program": "dft", "known_error": "In our tests its isomer shifts missed 17 measured ones by 0.02 mm/s on average, of a range of 0.7."}, "notes": ["The parameters are for atoms at rest. Velocities are for the γ ray of 86.5 keV. The coupling is eQVzz, for the ground level's tabulated quadrupole moment Q of +1270 mb (Stone, IAEA, INDC(NDS)-0833, 2021). A site's number counts its element's sites in the structure's order.", "The isomer shift is against a source in SmPd₃, from the density at the nucleus by a straight line that is fitted to the measured shifts of 17 sites. Thirteen of those sites are in closely related silicides, and none is in an oxide. In our tests on three metals, Vzz was 0.4 to 1.6 times the measured one.", "Spin–orbit coupling is left out, which can move the gradients at and beside Gd and Sb. In our tests it moved some heavy elements' by next to nothing, and Bi's in Bi₂Se₃ by over half.", "The gradients are those of the magnetic state, whose order, uneven filling of the orbitals or slight distortion can give a site a gradient or an asymmetry that the structure's symmetry forbids.", "The remaining notes are on the crystal's structure and ground state.", "The gap in r²SCAN is typically 20 to 30% too narrow, by our tests.", "r²SCAN can choose the wrong magnetic order, or give one to a crystal that really has none."], "caution": "The crystal's structure or ground state is in some doubt; see the notes after the results.", "values": {"sites": {"Gd1": {"isomer_shift_mm_per_s": 0.55, "quadrupole_coupling_mm_per_s": -5.57, "Vzz_1e21_V_per_m2": -12.7, "asymmetry": 0.26, "Vzz_axis": "at 38° to its shortest bond (to S)"}, "Gd2": {"isomer_shift_mm_per_s": 0.52, "quadrupole_coupling_mm_per_s": -5.74, "Vzz_1e21_V_per_m2": -13.1, "asymmetry": 0.06, "Vzz_axis": "at 48° to its shortest bond (to S)"}, "Gd3": {"isomer_shift_mm_per_s": 0.56, "quadrupole_coupling_mm_per_s": -6.24, "Vzz_1e21_V_per_m2": -14.2, "asymmetry": 0.13, "Vzz_axis": "at 41° to its shortest bond (to S)"}, "Gd4": {"isomer_shift_mm_per_s": 0.57, "quadrupole_coupling_mm_per_s": -5.42, "Vzz_1e21_V_per_m2": -12.3, "asymmetry": 0.54, "Vzz_axis": "at 31° to its shortest bond (to S)"}}, "mean_isomer_shift_mm_per_s": 0.55}, "structure": {"cell": {"a": 13.603, "b": 13.979, "c": 14.227}, "sites": [["Gd", "8b", 0.0995, 0.1719, 0], ["Gd", "8b", 0.1041, 0.1102, 0.4509], ["Gd", "8b", 0.185, 0.1661, 0.718], ["Gd", "8b", 0.1878, 0.3906, 0.4909], ["Ga", "8b", 0.0909, 0.3951, 0.227], ["Sb", "8b", 0.1141, 0.4213, 0.7633], ["S", "4a", 0, 0, 0.0069], ["S", "4a", 0, 0, 0.6359], ["S", "8b", 0.011, 0.1925, 0.8198], ["S", "8b", 0.0697, 0.2536, 0.5747], ["S", "8b", 0.0812, 0.0936, 0.2543], ["S", "8b", 0.0997, 0.4097, 0.935], ["S", "8b", 0.1882, 0.3019, 0.1324], ["S", "8b", 0.1977, 0.4865, 0.3143], ["S", "8b", 0.2451, 0.2326, 0.3861], ["S", "8b", 0.247, 0.0581, 0.0702]], "relaxed_in": "r²SCAN", "starting_structure": "a measured one from the Crystallography Open Database"}, "ground_state": {"method": "r²SCAN", "program": "dft", "energy_above_hull_meV_per_atom": 0, "magnetic_order": "antiferromagnetic", "kind_of_order_is_decided_in_this_method": false}, "notes_on_the_results": {"notes": ["No hyperfine field is given, since in our tests at Eu and Gd its contact part was 3 to 8 times the whole measured field.", "The remaining notes are on the crystal's structure and ground state.", "The magnetic order is undecided, since the lowest states are too close to rank with confidence."]}, "run_times": {"this_property": ["r²SCAN single point with electric field gradients (60 atoms, 32 k-points, spin-polarised): 14 min on 16 vCPUs (AMD EPYC)."]}}